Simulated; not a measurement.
{"formula": "Ca2BiO2(AsO4)", "space_group": "Cmc2_1", "property": "point defect", "of": {"defect": "F on O's site", "site": ["O", "8b", 0.1523, 0.4977, 0.7498]}, "method": {"name": "r²SCAN supercell at one k-point, searched from several starting structures in PBEsol, corrected for its size, and set against HSE06's band edges", "program": "VASP 6.6.1, with our DFT code for the band edges and the permittivity, and pydefect 0.10.1 for the correction", "known_error": "Twenty donors' levels were 0.15 eV from measured ones on average, but the seven deeper than 0.1 eV were 0.4 off and the worst 1.4; formation energies were 0.5 eV off for Schottky and Frenkel pairs, nearly all in halides, and a like calculation of neutral oxygen vacancies was 0.8 eV off."}, "notes": ["The band edges are HSE06's, by our DFT code, 4.5 eV apart. Aligned by the mean electrostatic potential, HSE06's valence-band top lies 0.47 eV below r²SCAN's, and its conduction-band bottom 0.28 eV above r²SCAN's, whose gap is 3.78 eV with the supercell's settings. These values leave out spin–orbit coupling, which narrows the ground state's gap by 0.35 eV. Unless it is said below, a deep level stays put while those edges move, so its depth changes by that edge's shift.", "Only the nearest neighbours are listed, so longer bonds may be left out.", "The remaining notes are on the crystal's structure and ground state.", "With spin–orbit coupling a gap in r²SCAN is usually too narrow, so it needn't be nearer the real one than the gap without."], "caution": "Some of these results are doubtful; see the notes after them.", "structure": {"cell": {"a": 8.872, "b": 11.927, "c": 5.553}, "sites": [["Ca", "8b", 0.1973, 0.1061, 0], ["Bi", "4a", 0, 0.4099, 0.0096], ["As", "4a", 0, 0.1821, 0.4561], ["O", "4a", 0, 0.0522, 0.3276], ["O", "4a", 0, 0.1823, 0.7599], ["O", "8b", 0.1523, 0.4977, 0.7498], ["O", "8b", 0.1566, 0.2447, 0.344]], "relaxed_in": "r²SCAN", "starting_structure": "a measured one from the Crystallography Open Database"}, "values": {"stable_charges": null, "transition_levels": null, "formation_energy_with_fermi_level_at_valence_band_top_eV": null, "formation_energy_with_fermi_level_in_mid_gap_eV": null}, "ground_state": {"method": "r²SCAN", "program": "our DFT code", "energy_above_hull_meV_per_atom": 0, "magnetic_order": "none"}, "notes_on_the_results": {"notes": ["Charges from +1 to −3 were calculated, in a supercell of 80 atoms whose images lie 10.5 Å apart. There, at one mean-value k-point, away from Γ, VASP relaxed 21 defect structures with PBEsol, and then, with r²SCAN, the best at each charge that the defect held. A relaxation stops, often at its first step in the second functional, once it is predicted to gain under 4 meV more in the first or 8 meV in the second, and that gain is counted. One that runs out of steps may have up to 50 meV left. The size correction (after Kumagai and Oba) uses a static permittivity of 9.8 to 14.9 by axis. Of three sites it is on the one that is lowest at a charge of +1, by 1.19 and 1.49 eV in PBEsol. Its other charges were started only there, and on another site its levels may differ. Of the four sites that O has, only three were calculated.", "The defect's levels aren't settled, since at a charge of −3 the whole cell rearranged. Started from the same rearrangement, the perfect supercell gains nothing that matters in PBEsol, so the rearrangement is the defect's own, and reaches too far for this cell.", "The study goes on without counting those runs of the defect, so none of the numbers below is settled. As the Fermi level rises through the gap, the defect's charge goes from +1 to 0, then −1, then −3. (+1/0) lies 3.36 eV above the valence-band top and 1.16 eV below the conduction-band bottom: its electron traps itself on a single Bi (one with 1 F and 3 O neighbours). That comes from the closed shell's own orbital, counted from the band edge, which avoids the self-interaction that spreads such a carrier. This level moves with that edge, so HSE06's shift is no part of its depth. (0/−1) lies 3.49 eV above the valence-band top and 1.04 eV below the conduction-band bottom. (−1/−3) lies 4.02 eV above the valence-band top and 0.51 eV below the conduction-band bottom. It takes more than one electron at once, but there the charge −2 lies 0.00 eV higher, so near that a negative U isn't shown. A missing state could only deepen the donor level.", "At a charge of +1, it has 2 Ca at 2.29 Å, 2 Bi at 2.44 to 2.54 Å and 3 O at 2.72 to 2.75 Å, where O had 2 Bi at 2.20 to 2.24 Å, 2 Ca at 2.29 to 2.32 Å and 3 O at 2.70 to 2.78 Å. At a charge of −1, it has 2 Ca at 2.28 to 2.36 Å, 2 Bi at 2.42 to 2.57 Å and 3 O at 2.73 to 2.76 Å, where O had 2 Bi at 2.20 to 2.24 Å, 2 Ca at 2.29 to 2.32 Å and 3 O at 2.70 to 2.78 Å, and one O atom has moved 0.8 Å off its site. At a charge of −3, it has 2 Ca at 2.16 to 2.22 Å and 1 Bi at 2.55 Å, where O had 2 Bi at 2.20 to 2.24 Å and 2 Ca at 2.29 to 2.32 Å (of which 1 Bi is now 3.90 Å away), and lies 1.5 Å off the site, and one O atom has moved 1.3 Å off its site. At a charge of 0 the defect has the trapped electron. 64% of its orbital is on one Bi, with 7% on one O nearby. The Bi's 3 bonds to O, of 2.13 to 2.24 Å, lengthen by between 0.05 and 0.12 Å, and its bond to F, of 2.54 Å, lengthens by 0.61 Å. The Bi moves 0.19 Å relative to those neighbours.", "Formation energy, not settled: 0.61 eV with the Fermi level in mid-gap (−1.66 eV at the valence-band top and −0.34 eV at the conduction-band bottom), under the conditions of growth that favour the defect most, with chemical potentials, counted from the elements at 0 K, of −4.00 eV for F and −2.14 eV for O, in equilibrium with elemental Bi, solid Bi₂O₃ from the Materials Project, solid CaF₂ from the Materials Project and solid Ca₅(AsO₄)₃F from the Materials Project. Where the energy is below zero, the defect would form until it had moved the Fermi level.", "At a charge of 0 the defect can capture a hole from the valence-band top, which frees 3.36 eV. Its luminescence isn't settled, since its levels aren't, so these numbers are only for information. The atoms then move, by 5.5 amu^½ Å in mass-weighted distance, and give 1.53 eV to phonons, so the emission peaks at 1.84 eV. Of that relaxation, 0.36 eV is the correction for the cell's size, mostly for the ions' polarisation beyond it. The motion and its forces are only those within the cell. By the forces that set off that motion, the phonons' mean energy is 42 meV, and so the Huang–Rhys factor is 36. That makes the band 0.60 eV wide at half its height in the cold, and 0.73 eV at 300 K. The two states' parabolas cross 0.55 eV up, which is the classical barrier to capture without light. Any error in HSE06's gap passes into these energies.", "At a charge of −3 at least one starting structure didn't settle, or rearranged the whole cell, and is left out.", "These further numbers aren't settled. Another state at a charge of −3 isn't counted, since the whole cell rearranged. If it is counted, then by r²SCAN's own states, at +1, 0, −1, −2 and −3, without the trapped one, (+1/−3) lies 1.18 eV below the conduction-band bottom.", "The remaining notes are on the crystal's structure and ground state.", "Without spin–orbit coupling, a wide gap in r²SCAN of an oxide of Bi is typically within about 10% of the measured edge of absorption."]}, "run_times": {"this_property": ["Our DFT code, r²SCAN single point (20 atoms, 36 k-points): 14 s on 4 vCPUs (AMD EPYC).", "Our DFT code, HSE06 single point with band energies (20 atoms, 36 k-points, bands at 2 k-points): 82 s on 16 vCPUs (AMD EPYC).", "Our DFT code, r²SCAN single point with band energies (20 atoms, 64 k-points, bands at 4 k-points): 23 s on 4 vCPUs (AMD EPYC).", "Our DFT code, r²SCAN DFPT Γ-point phonons, permittivity and Born charges with their ground state (20 atoms, 36 k-points, further k-points of its own for the field's response): 98 s on 4 vCPUs (AMD EPYC 9R45).", "pydefect, finite-size charge corrections, 33 runs: 2 to 4 s each on 4 vCPUs, summing to 87 s.", "Its runs, timed or not, include those on the perfect crystal, and any on an element, but not those behind its hull of competing phases."]}}